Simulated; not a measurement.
{"formula": "Li6CrI8", "space_group": "I4/mmm", "property": "magnetic ground state among collinear orders", "method": {"name": "r²SCAN+U+rVV10 (U = 1 eV on Cr)", "program": "dft", "known_error": "On oxides and halides with a U in our tests, it told rightly whether a magnet has a net moment or is an antiferromagnet in 158 of 184, missed measured ordered moments by 0.3 μB on average, and gave an order to 10 of 11 that really have none. Its competing phases and elements may have used any of our builds. Put on one zero, their energies agreed within 0.13 meV per atom in nine of ten, but about one magnetic run in fifty ended in another state."}, "notes": ["The moments are spins alone, and a site's is that within a sphere whose radius is about 0.4 of its atom's shortest bond.", "A label such as I3 counts that element's sites, in the structure's order.", "The values with spin–orbit coupling rest on a further run, with no atom moved and the spins started along c. All the others leave it out.", "In our tests on five chlorides and bromides, the gap in r²SCAN with a U was up to 1.5 eV too narrow.", "With a U, an order of the d orbitals can distort a crystal far more than it really does."], "caution": "Some of these results are doubtful; see the notes after them.", "values": {"magnetic_order": "ferromagnetic", "kind_of_order_is_decided_in_this_method": true, "net_moment_μB_per_formula_unit": 4.0, "magnetisation_T": 0.11, "site_moments_μB": {"Cr": 3.76, "I3": -0.03}, "with_spin_orbit": {"sizes_of_spin_moments_μB": {"Cr": 3.77}, "net_spin_moment_μB_per_formula_unit": 4.0}, "without_it_on_the_same_k_points": {"sizes_of_spin_moments_μB": {"Cr": 3.76}, "net_spin_moment_μB_per_formula_unit": 4.0}, "list_of_orders": [{"order": "parallel spins", "energy_meV_per_magnetic_atom": 0}, {"order": "spins opposed in all of the Cr–Cr pairs at 8.34 Å and half at 8.44 Å", "energy_meV_per_magnetic_atom": 3.0}, {"order": "spins opposed in 3/4 of the Cr–Cr pairs at 8.34 Å and half at 8.44 Å", "energy_meV_per_magnetic_atom": 3.1}, {"order": "spins opposed in half of the Cr–Cr pairs at 8.34 Å and half at 8.44 Å", "energy_meV_per_magnetic_atom": 3.2}]}, "structure": {"cell": {"a": 8.337, "c": 12.077}, "sites": [["Li", "4c", 0, 0.5, 0], ["Li", "8f", 0.25, 0.25, 0.25], ["Cr", "2a", 0, 0, 0], ["I", "4d", 0, 0.5, 0.25], ["I", "4e", 0, 0, 0.2593], ["I", "8h", 0.2377, 0.2377, 0]], "relaxed_in": "r²SCAN+U+rVV10 (U = 1 eV on Cr)", "starting_structure": "a calculated one from the Open Quantum Materials Database"}, "ground_state": {"method": "r²SCAN+U+rVV10", "program": "dft", "energy_above_hull_meV_per_atom": 7}, "notes_on_the_results": {"notes": ["By their coarse meshes of k-points, the list's energies can be several meV off.", "The crystal's relaxation began in space group Fm-3m with 15 atoms in the primitive cell, and didn't keep that symmetry.", "This is the lowest state found from five collinear starts. The list's distances and energies, per Cr, are from rougher runs with fewer k-points, on the structure relaxed from parallel spins. With the full k-points, and relaxed only where that promised a gain, the best other state lies 2.9 meV per Cr higher. The gap depends on the magnetic order: on the k-points of the final runs in r²SCAN+U+rVV10, an order with opposed spins at +2.9 meV per Cr has a gap about 0.3 eV wider than the given order's. The list leaves out further states, from +6.8 up.", "The electrons with a U may settle in several states, and this is the lowest that a search found in this cell. The orbitals with a U have less symmetry than the starting structure, and the atoms were free to follow. A run that starts from free atoms' orbitals, with high parallel spins, ends instead in a metal. That lies 4 meV per atom above the lowest state that a search of the orbitals finds, with both on a starting guess that a learned potential had relaxed and DFT hadn't."]}}